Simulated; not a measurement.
{"formula": "Na3YbCl6", "space_group": "R3", "property": "magnetic ordering temperature, exchange couplings and magnons", "method": {"name": "r²SCAN+rVV10 fit to collinear orders' energies, with a classical Monte Carlo", "program": "The DFT code and UppASD 6.0.2", "known_error": "Our tests had too few crystals with such spins to give its error."}, "notes": ["These values belong to the calculated collinear order, which may well not be the real one, and another order would have others.", "The couplings are from the energies of collinear orders, with the relaxed crystal held. 10 runs were made, in cells of up to 40 atoms. The k-meshes have 24 to 49 points.", "The Curie–Weiss temperature is much rougher than an ordering temperature, and can have the wrong sign where couplings compete.", "With the same couplings, quantum spins S would have mean-field and Curie–Weiss temperatures (S + 1)/S times as large as these classical ones.", "The remaining notes are on the crystal's structure and ground state.", "r²SCAN binds trivalent Yb too weakly, by about 0.6 eV for each Yb atom beyond its usual error, and divalent YbCl₂ by 0.4, in our tests against measurement. It also puts Yb's filled 4f levels too high, which narrows the gap of a compound of divalent Yb or closes it.", "Beside the open 4f shell of trivalent Ce, Eu or Yb, the gap in r²SCAN+rVV10 usually opens at the 4f levels, and was 4 to 8 times too narrow in our tests on five oxides.", "With spin–orbit coupling a gap in r²SCAN+rVV10 is usually too narrow, so it needn't be nearer the real one than the gap without.", "r²SCAN+rVV10 can choose the wrong magnetic order, or give one to a crystal that really has none."], "caution": "Some of these results are doubtful; see the notes after them.", "values": {"neel_temperature_K": null}, "structure": {"cell": {"a": 6.881, "c": 18.278}, "sites": [["Na", "3a", 0, 0, 0], ["Na", "3a", 0, 0, 0.1988], ["Na", "3a", 0, 0, 0.4925], ["Yb", "3a", 0, 0, 0.6915], ["Cl", "9b", 0.0325, 0.3361, 0.7657], ["Cl", "9b", 0.0385, 0.6735, 0.2698]], "relaxed_in": "r²SCAN+rVV10", "starting_structure": "a guess, made by putting other elements into another crystal's structure, and relaxing or resizing it with learned potentials"}, "ground_state": {"method": "r²SCAN+rVV10", "program": "dft", "energy_above_hull_meV_per_atom": 0, "magnetic_order": "antiferromagnetic", "kind_of_order_is_decided_in_this_method": false}, "notes_on_the_results": {"notes": ["Because of the f moments of Yb, none of the figures below is given as a value.", "They are fitted to E = −Σ J e·e over pairs of unit vectors, so a positive J favours parallel spins. There are 2 couplings, out to 7.3 Å, which take in those of longer bonds. The fit misses the energies by 0.00 meV per spin, where those energies span 0.45 meV per spin. The spins are Yb 1.0 μB, by the orders' net moments. Spin–orbit coupling is left out, and the functional describes the f moments of Yb badly, so what follows may be far from the truth.", "The chief couplings in meV, each with the first atom's number of such neighbours and how their spins lie: Yb–Yb 0.00 (6 at 6.88 Å, parallel), −0.08 (6 at 7.27 Å, opposed).", "All of one atom's couplings add up to: Yb +0.47 meV. In such a sum each counts as positive where it favours this order. In the model, parallel spins lie 0.45 meV per spin above this order, with the structure held.", "In the model this order is stable against every small turn, so no spiral, canting or other order lies lower.", "In a classical Monte Carlo (UppASD) it orders at 1.3 K, against 1.8 K in mean field. The Curie–Weiss temperature is −1.7 K for these classical spins.", "Magnons, by UppASD's linear spin-wave theory without anisotropy: their band is 0.95 meV wide, and long waves travel at 0.83 km/s in the fastest direction and 0.40 in the slowest.", "The remaining notes are on the crystal's structure and ground state.", "The magnetic order is undecided, since the lowest states are too close to rank with confidence.", "The gap depends on the order: in r²SCAN+rVV10 and on the same k-points, another state, with a net moment of 1.0 μB per formula unit, has a gap that is 0.08 eV narrower."]}, "run_times": {"this_property": ["r²SCAN+rVV10 single point, 10 runs (spin-polarised): from 12 s (20 atoms, 49 k-points) to 81 s (40 atoms, 24 k-points) on 16 vCPUs, summing to 5.5 min.", "UppASD, classical Heisenberg Monte Carlo temperature scan with the model's ground state and spin waves (2 spins and 12 couplings per cell, supercells of some thousands of spins): 16 s on 16 vCPUs (Intel Xeon).", "Together these used 92 vCPU-minutes."]}}